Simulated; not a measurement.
{"layers_of": "I", "formula": "I", "series": "Only the coverage changes.", "face": "PtSi(011)", "about": "Part of a network of reactions for the thermal atomic layer deposition of PtSi on itself. The slab was cut from the crystal at rev-vdW-DF2's lattice (a = 5.657, b = 3.626, c = 5.967 Å), and is 8.2 Å thick, with its lowest 50% of atoms held and Si outermost. In rev-vdW-DF2 it had the lowest surface energy of 37 endings of 9 low-index faces that aren't polar, each in its smallest cell, at chemical potentials midway between those of the film's equilibria with its two neighbouring solids. In rev-vdW-DF2's tests of this slab with Cl, CO and an adatom, a finer k-mesh than the energies' moved an energy of adsorption by up to 0.02 eV (1.4%), and more held layers by 0.11 eV (9.7%), where the percentages are of those energies' mean size.", "method": "Plane-wave PAW DFT in our DFT code. rev-vdW-DF2 made the structures and vibrations, from starts that learned potentials proposed, and r²SCAN+rVV10, optB88-vdW and RPBE are single points on those structures. optB88-vdW is close kin to rev-vdW-DF2, so their agreement shows little. RPBE has no dispersion, so it binds large fragments too weakly, to the slab and to each other. A star marks what is adsorbed. Energies are electronic, with no zero-point energy unless they say so. PET-MAD ran with D3 dispersion. The slab is Pt48Si48, with its lowest 48 atoms held, in a cell of 1.58 nm² by 25 Å, with a dipole correction. Its k-mesh is 2×2 shifted for structures and 2×2 shifted for energies, which are extrapolated from a Gaussian smearing of 0.2 eV. Each energy had a search for lower electronic states. rev-vdW-DF2's also tested for a magnet, and the other methods have spin only where it found one. Each layer is the lowest that was found with every copy whole and touching the slab, and with no atom of the slab over about 1.8 Å from its site. It has to repeat with the cell, so an order that doesn't fit is missed. Copies may not come within bonding distance, of about 1.25 single bonds, except by metal, Si or B atoms, or as bare P. Nothing here tests a layer against breaking up, or against a compound of the film.", "known_errors": ["Against 9 binding energies of H, O and small molecules on Ru, Rh and Ir, derived from measurements, the mean absolute error was 0.33 eV (29% of the mean size) in rev-vdW-DF2, 0.49 (43%) in r²SCAN+rVV10, 0.33 (29%) in optB88-vdW and 0.29 (25%) in RPBE. In rev-vdW-DF2, all of them were too strong. RPBE's error is mostly that of NH₃ and two alkanes, which it binds too weakly or not at all. In rev-vdW-DF2, 7 differences between them of over 0.2 eV (0.61 on average) were 25% off, and 100% had the right sign. So rev-vdW-DF2 missed our pass mark (0.2 eV and 25%, with differences under 50% off and 85% right in sign). Trends between faces are barely tested. No measured case had a halogen, a precursor or a large ligand, or was on Mo or a compound.", "Against the 7 densest layers seen in vacuum on Ru and Rh, the mean absolute error was 0.10 of a layer (17% of the mean size) in rev-vdW-DF2, 0.14 (23%) in r²SCAN+rVV10, 0.10 (17%) in optB88-vdW and 0.08 (14%) in RPBE. Ours end where one more molecule binds by under 30 kT, partly at assumed temperatures, and Cl's and Br's were 56% and 31% too dense in rev-vdW-DF2, though slow sticking may limit the measured ones. Against 2 measured falls of binding with coverage on Ru, the mean absolute error was 0.18 eV (41% of the mean size) in rev-vdW-DF2, 0.15 (34%) in r²SCAN+rVV10, 0.18 (40%) in optB88-vdW and 0.07 (16%) in RPBE. So rev-vdW-DF2 met our pass mark (20% in the layers, and 0.2 eV and 50% in the falls). No measured case was of a large ligand, or on Mo or a compound.", "For 42 random fragments and faces, a search twice as long from another seed differed by 0.010 eV a copy on average over 216 counts (4% of their mean change with coverage), and 0.24 at worst, where no atom of the slab had moved by over 0.8 Å. Where one had, it was 0.037 eV a copy on average over 69 counts (11% of their mean change with coverage), and 0.23 at worst.", "In 54 random cases with no spin in the narrower cells, VASP's r²SCAN+rVV10 gave the changes in a copy's mean energy with coverage within 0.011 eV of this program's on average (2.4% of their mean size), and 0.05 eV at worst."], "search": "At each count the learned potential PET-MAD began 64 to 80 relaxations, of ordered and random arrangements and of changes to the lowest. Another learned potential also ranked the lowest, with short anneals. DFT relaxed up to 4 of each count, and a lower one may exist.", "reaction": "½ I2(g) → I*", "how_to_read": "A further copy's energy is the mean for those added since the row before. Structures have z from the clean slab's highest atom. Only the last listed copy vibrates, with everything else still, and it needn't be a typical one.", "clean_face_in_rev-vdW-DF2": {"sides_Å": [[13.3, 0.0], [-5.96, 11.88]], "repeats_of_its_smallest_cell": 4, "work_function_eV": 5.07, "highest_atoms_Å": "Si 3.23 7.17 -1.88; Si -1.58 10.14 -1.88; Si 8.04 4.20 -1.88; Si -0.44 1.22 -1.88; Si 4.39 10.55 -1.88; Si 5.53 1.64 -1.88; Si 9.20 7.59 -1.88; Si 0.72 4.61 -1.88; Pt 5.21 8.37 -1.12; Pt 0.40 11.34 -1.12; Pt 10.02 5.40 -1.12; Pt 1.54 2.43 -1.12; Pt 10.53 0.98 -1.12; Pt 5.72 3.95 -1.12; Pt -3.91 9.89 -1.12; Pt 0.90 6.92 -1.12; Pt 7.83 1.90 -0.97; Pt 3.02 4.87 -0.96; Pt 6.69 10.82 -0.96; Pt -1.80 7.84 -0.97; Pt 2.43 9.34 -0.97; Pt 3.58 0.42 -0.97; Pt 7.24 6.37 -0.97; Pt -1.24 3.40 -0.97; Si 0.15 9.08 0.00; Si 1.30 0.17 0.00; Si 4.96 6.11 0.00; Si 9.77 3.14 0.00; Si 2.66 11.63 0.00; Si 3.81 2.72 0.00; Si 7.48 8.66 0.00; Si -1.00 5.69 -0.01"}, "layers": [{"copies": 1, "per_nm²": 0.6, "each_further_copy_eV": {"rev-vdW-DF2": -1.61, "r²SCAN+rVV10": -1.84, "optB88-vdW": -1.62, "RPBE": -1.32, "range": "0.52 eV, 33% of their mean size (0.23 eV without RPBE)", "signs": "agree"}, "in_rev-vdW-DF2": {"copies_by_their_bonds": {"I to 1 Si": 1}, "bonds_to_the_slab_Å": {"I–Si": "2.47"}, "mean_bader_charge_e": -0.43, "work_function_eV": 5.08, "largest_move_of_a_slab_atom_Å": 0.06, "the_last_copy's_wavenumbers_cm-1": "28 34 141", "structure_Å": "I -0.54 5.33 2.33"}}, {"copies": 4, "per_nm²": 2.5, "each_further_copy_eV": {"rev-vdW-DF2": -1.65, "r²SCAN+rVV10": -1.88, "optB88-vdW": -1.66, "RPBE": -1.3, "range": "0.58 eV, 36% of their mean size (0.23 eV without RPBE)", "signs": "agree"}, "mean_of_all_copies_eV": {"rev-vdW-DF2": -1.64, "r²SCAN+rVV10": -1.87, "optB88-vdW": -1.65, "RPBE": -1.31}, "in_rev-vdW-DF2": {"copies_by_their_bonds": {"I to 1 Si": 4}, "bonds_to_the_slab_Å": {"I–Si": "2.47"}, "to_the_nearest_other_copy_Å": "4.30 to 4.31", "mean_bader_charge_e": -0.42, "work_function_eV": 5.06, "largest_move_of_a_slab_atom_Å": 0.06, "the_last_copy's_wavenumbers_cm-1": "31 38 141", "structure_Å": "I 0.61 0.37 2.31; I 4.37 2.46 2.34; I -0.40 5.36 2.32; I 9.11 3.29 2.31"}}, {"copies": 6, "per_nm²": 3.8, "each_further_copy_eV": {"rev-vdW-DF2": -1.66, "r²SCAN+rVV10": -1.9, "optB88-vdW": -1.69, "RPBE": -1.28, "range": "0.62 eV, 38% of their mean size (0.24 eV without RPBE)", "signs": "agree"}, "mean_of_all_copies_eV": {"rev-vdW-DF2": -1.65, "r²SCAN+rVV10": -1.88, "optB88-vdW": -1.66, "RPBE": -1.3}, "in_rev-vdW-DF2": {"copies_by_their_bonds": {"I to 1 Si": 6}, "bonds_to_the_slab_Å": {"I–Si": "2.47"}, "to_the_nearest_other_copy_Å": "4.26 to 4.29", "mean_bader_charge_e": -0.42, "work_function_eV": 5.04, "largest_move_of_a_slab_atom_Å": 0.06, "the_last_copy's_wavenumbers_cm-1": "29 40 141", "structure_Å": "I 4.26 2.17 2.31; I -0.41 5.23 2.31; I -0.35 9.49 2.33; I 9.05 3.32 2.30; I 4.26 6.43 2.30; I 8.10 8.36 2.32"}}, {"copies": 8, "per_nm²": 5.1, "each_further_copy_eV": {"rev-vdW-DF2": -1.66, "r²SCAN+rVV10": -1.9, "optB88-vdW": -1.69, "RPBE": -1.19, "range": "0.71 eV, 44% of their mean size (0.24 eV without RPBE)", "signs": "agree"}, "mean_of_all_copies_eV": {"rev-vdW-DF2": -1.65, "r²SCAN+rVV10": -1.89, "optB88-vdW": -1.67, "RPBE": -1.27}, "in_rev-vdW-DF2": {"copies_by_their_bonds": {"I to 1 Si": 8}, "bonds_to_the_slab_Å": {"I–Si": "2.47"}, "to_the_nearest_other_copy_Å": "4.22", "mean_bader_charge_e": -0.41, "work_function_eV": 5.01, "largest_move_of_a_slab_atom_Å": 0.05, "the_last_copy's_wavenumbers_cm-1": "36 44 140", "structure_Å": "I -0.57 9.42 2.30; I 9.06 3.48 2.30; I 4.24 6.45 2.30; I 0.57 0.50 2.30; I 8.10 8.17 2.30; I 4.43 2.23 2.30; I -0.38 5.20 2.30; I 9.25 -0.74 2.30"}}, {"copies": 9, "per_nm²": 5.7, "each_further_copy_eV": {"rev-vdW-DF2": -0.24, "r²SCAN+rVV10": -0.24, "optB88-vdW": -0.28, "RPBE": 0.61, "range": "0.89 eV, 260% of their mean size (0.04 eV without RPBE)", "signs": "differ, but only by RPBE's"}, "mean_of_all_copies_eV": {"rev-vdW-DF2": -1.49, "r²SCAN+rVV10": -1.7, "optB88-vdW": -1.52, "RPBE": -1.06}, "in_rev-vdW-DF2": {"copies_by_their_bonds": {"I to 1 Si": 8, "I to 2 Pt and 1 Si": 1}, "bonds_to_the_slab_Å": {"I–Pt": "2.83 to 3.02", "I–Si": "2.46 to 2.62"}, "to_the_nearest_other_copy_Å": "3.62 to 4.23", "mean_bader_charge_e": -0.38, "work_function_eV": 4.97, "largest_move_of_a_slab_atom_Å": 0.8, "the_last_copy_is_bonded": "I to 2 Pt and 1 Si", "the_last_copy's_wavenumbers_cm-1": "77 93 126", "structure_Å": "I 4.25 6.45 2.29; I 8.11 8.16 2.30; I -0.62 9.24 2.31; I 9.39 3.67 2.38; I 4.17 2.43 2.37; I -0.16 5.14 2.22; I 0.66 0.52 2.31; I 4.39 10.58 2.50; I 7.19 0.66 1.44"}}, {"copies": 10, "per_nm²": 6.3, "each_further_copy_eV": {"rev-vdW-DF2": -0.28, "r²SCAN+rVV10": -0.28, "optB88-vdW": -0.31, "RPBE": 0.6, "range": "0.91 eV, 248% of their mean size (0.03 eV without RPBE)", "signs": "differ, but only by RPBE's"}, "mean_of_all_copies_eV": {"rev-vdW-DF2": -1.37, "r²SCAN+rVV10": -1.56, "optB88-vdW": -1.4, "RPBE": -0.9}, "in_rev-vdW-DF2": {"copies_by_their_bonds": {"I to 1 Si": 8, "I to 2 Pt and 1 Si": 2}, "bonds_to_the_slab_Å": {"I–Pt": "2.82 to 3.05", "I–Si": "2.47 to 2.65"}, "to_the_nearest_other_copy_Å": "3.69 to 3.89", "mean_bader_charge_e": -0.36, "work_function_eV": 4.95, "largest_move_of_a_slab_atom_Å": 0.69, "the_last_copy_is_bonded": "I to 1 Si", "the_last_copy's_wavenumbers_cm-1": "38 62 139", "structure_Å": "I -0.20 5.28 2.25; I -0.18 1.35 2.47; I 4.11 2.69 2.44; I 9.37 3.69 2.38; I -0.13 9.16 2.43; I 4.26 10.57 2.46; I -3.10 11.11 1.44; I 7.98 8.04 2.30; I 7.11 0.73 1.45; I 4.12 6.57 2.22"}}, {"copies": 12, "per_nm²": 7.6, "each_further_copy_eV": {"rev-vdW-DF2": -0.35, "r²SCAN+rVV10": -0.44, "optB88-vdW": -0.3, "RPBE": 0.63, "range": "1.07 eV, 249% of their mean size (0.14 eV without RPBE)", "signs": "differ, but only by RPBE's"}, "mean_of_all_copies_eV": {"rev-vdW-DF2": -1.2, "r²SCAN+rVV10": -1.37, "optB88-vdW": -1.21, "RPBE": -0.64}, "in_rev-vdW-DF2": {"copies_by_their_bonds": {"I to 1 Si": 8, "I to 2 Pt and 1 Si": 4}, "bonds_to_the_slab_Å": {"I–Pt": "2.81 to 3.15", "I–Si": "2.50 to 2.79"}, "to_the_nearest_other_copy_Å": "3.70 to 3.78", "mean_bader_charge_e": -0.31, "work_function_eV": 4.96, "largest_move_of_a_slab_atom_Å": 0.26, "the_last_copy_is_bonded": "I to 2 Pt and 1 Si", "the_last_copy's_wavenumbers_cm-1": "66 81 116", "structure_Å": "I 8.85 7.90 2.19; I -1.02 5.82 2.49; I 5.18 1.96 2.19; I 1.42 0.22 2.49; I 5.08 6.16 2.49; I 2.04 3.96 1.53; I 5.71 9.90 1.53; I 8.48 4.03 2.19; I -1.15 9.97 2.19; I 2.65 11.76 2.49; I 2.05 8.06 1.53; I 11.68 2.12 1.53"}}, {"copies": 13, "per_nm²": 8.2, "each_further_copy_eV": {"rev-vdW-DF2": 1.25, "r²SCAN+rVV10": 1.53, "optB88-vdW": 1.38, "RPBE": 2.29, "range": "1.04 eV, 64% of their mean size (0.28 eV without RPBE)", "signs": "agree"}, "mean_of_all_copies_eV": {"rev-vdW-DF2": -1.01, "r²SCAN+rVV10": -1.15, "optB88-vdW": -1.01, "RPBE": -0.42}, "in_rev-vdW-DF2": {"copies_by_their_bonds": {"I to 1 Si": 7, "I to 1 Pt and 1 Si": 4, "I to 2 Pt": 2}, "bonds_to_the_slab_Å": {"I–Pt": "2.78 to 2.87", "I–Si": "2.51 to 2.75"}, "to_the_nearest_other_copy_Å": "3.43 to 3.65", "mean_bader_charge_e": -0.25, "work_function_eV": 4.89, "largest_move_of_a_slab_atom_Å": 0.29, "the_last_copy_is_bonded": "I to 1 Pt and 1 Si", "the_last_copy's_wavenumbers_cm-1": "67 91 126", "structure_Å": "I 6.64 8.71 2.77; I 3.20 6.32 1.98; I 5.76 12.17 1.45; I -0.49 9.94 2.26; I 3.20 9.80 1.79; I 6.87 5.22 1.61; I -0.67 6.21 2.58; I -3.47 8.02 1.46; I 0.55 3.23 1.39; I 9.99 3.55 2.49; I 4.12 2.70 2.44; I -4.15 11.69 2.55; I 7.27 1.25 1.79"}}, {"copies": 14, "per_nm²": 8.9, "each_further_copy_eV": {"rev-vdW-DF2": 0.43, "r²SCAN+rVV10": 0.76, "optB88-vdW": 0.5, "RPBE": 1.22, "range": "0.79 eV, 109% of their mean size (0.33 eV without RPBE)", "signs": "agree"}, "mean_of_all_copies_eV": {"rev-vdW-DF2": -0.91, "r²SCAN+rVV10": -1.01, "optB88-vdW": -0.9, "RPBE": -0.3}, "in_rev-vdW-DF2": {"copies_by_their_bonds": {"I to 1 Si": 8, "I to 2 Pt": 4, "I to 1 Pt and 1 Si": 1, "I to 2 Pt and 1 Si": 1}, "bonds_to_the_slab_Å": {"I–Pt": "2.73 to 3.03", "I–Si": "2.46 to 2.82"}, "to_the_nearest_other_copy_Å": "3.37 to 3.66", "mean_bader_charge_e": -0.21, "work_function_eV": 4.82, "largest_move_of_a_slab_atom_Å": 0.25, "the_last_copy_is_bonded": "I to 1 Si", "the_last_copy's_wavenumbers_cm-1": "47 73 141", "structure_Å": "I 3.45 2.61 2.69; I -2.94 8.86 1.44; I -0.95 11.72 1.41; I 0.50 8.83 2.68; I 10.42 2.81 2.54; I 6.85 2.81 1.50; I 1.55 5.25 1.53; I 3.71 8.39 1.34; I 2.88 11.61 2.48; I -1.46 5.93 2.88; I 8.67 5.80 1.42; I 5.27 5.75 2.82; I 7.08 9.01 2.61; I 0.35 0.73 2.13"}}, {"copies": 16, "per_nm²": 10.1, "each_further_copy_eV": {"rev-vdW-DF2": 0.18, "r²SCAN+rVV10": 0.31, "optB88-vdW": 0.29, "RPBE": 1.19, "range": "1.01 eV, 205% of their mean size (0.13 eV without RPBE)", "signs": "agree"}, "mean_of_all_copies_eV": {"rev-vdW-DF2": -0.77, "r²SCAN+rVV10": -0.85, "optB88-vdW": -0.76, "RPBE": -0.11}, "in_rev-vdW-DF2": {"copies_by_their_bonds": {"I to 1 Si": 8, "I to 2 Pt and 1 Si": 8}, "bonds_to_the_slab_Å": {"I–Pt": "2.72 to 2.97", "I–Si": "2.66 to 3.13"}, "to_the_nearest_other_copy_Å": "3.47", "mean_bader_charge_e": -0.16, "work_function_eV": 4.72, "largest_move_of_a_slab_atom_Å": 0.2, "the_last_copy_is_bonded": "I to 2 Pt and 1 Si", "the_last_copy's_wavenumbers_cm-1": "90 100 133", "structure_Å": "I 3.42 2.82 2.73; I -2.99 8.74 1.43; I -1.05 11.64 1.43; I 5.49 11.72 1.43; I 0.41 8.77 2.73; I 10.04 2.83 2.73; I 6.63 2.80 1.43; I 1.82 5.77 1.43; I 3.77 8.68 1.43; I 2.27 11.73 2.73; I -1.40 5.79 2.73; I 8.58 5.70 1.43; I 5.22 5.80 2.73; I 1.56 -0.14 2.73; I 7.08 8.76 2.73; I 0.10 2.73 1.43"}}], "denser_layers": "With 17 copies PET-MAD's relaxations left no such layer: two copies came within bonding distance (32 starts). DFT didn't try that count. So the last row is where the search ended, and a real layer may saturate before or after it.", "unevenness": "In rev-vdW-DF2 these counts lie above patches of a thinner and a denser layer: 13 (0.74 eV a cell), 14 (0.66 eV a cell). Either the copies gather into islands, or the cell or the search missed a lower arrangement.", "lower_structures": ["In rev-vdW-DF2, with 13 in the cell, a start in which two copies came within bonding distance ended 0.51 eV a cell lower, so that layer is at best metastable."], "whether_the_methods_agree_on_further_copies": {"margin_eV": 0.05, "on_each_member's_sign": {"agree": 7, "disagree": 3}, "on_each_pair's_order": {"agree": 35, "disagree": 1, "too_close_to_tell": 9}}, "run_times": ["a search for a fragment's layers with the learned potential PET-MAD (116 atoms): 3,617 s on 16 vCPUs (AMD EPYC).", "anneals by molecular dynamics, and relaxations with a learned potential, and not DFT, 10 runs (97 to 112 atoms): 33 to 96 s each on one shared H100.", "relaxations with a learned potential, and not DFT, 10 runs (97 to 112 atoms): 1 to 3 s each on one shared H100.", "rev-vdW-DF2 relaxation of a slab in our DFT code, 33 runs (96 to 112 atoms): 43 to 286 s each on 16 vCPUs (AMD EPYC, Intel Xeon).", "rev-vdW-DF2 single point on a slab in our DFT code, with a search for lower electronic states, 12 runs (96 to 112 atoms): 25 to 648 s each on 16 vCPUs (AMD EPYC, Intel Xeon).", "r²SCAN+rVV10 single point on a slab in our DFT code, with a search for lower electronic states, 11 runs (96 to 112 atoms): 137 to 303 s each on 16 vCPUs (AMD EPYC).", "optB88-vdW single point on a slab in our DFT code, with a search for lower electronic states, 11 runs (96 to 112 atoms): 42 to 93 s each on 16 vCPUs (AMD EPYC, Intel Xeon).", "RPBE single point on a slab in our DFT code, with a search for lower electronic states, 11 runs (96 to 112 atoms): 25 to 70 s each on 16 vCPUs (AMD EPYC, Intel Xeon).", "rev-vdW-DF2 force constants of an adsorbate by finite differences in our DFT code, 10 runs (97 to 112 atoms): 158 to 263 s each on 16 vCPUs (AMD EPYC)."]}